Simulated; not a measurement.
{"formula": "C20H14N2O", "space_group": "P-1", "property": "Bader charges", "method": {"name": "r²SCAN+rVV10, with Bader's analysis of the density", "program": "our DFT code", "known_error": "In our tests on over 100 crystals, our DFT code's and VASP's mean charges of an element differed by 0.01 e in the median, and by about 0.3 e at most, in perchlorates, where our DFT code's match a calculation with all the electrons."}, "notes": ["Sites are numbered by element in the order of the structure's list, and are given only where an element's atoms differ by 0.05 e or more.", "A Bader charge is not an oxidation state: in a salt it's usually smaller, and in an alloy it also counts how the atoms share the space.", "Our own script averages the atoms' charges, and gives any maximum of the density on a bond between two like atoms of a non-metal or metalloid to those atoms.", "The remaining notes are on the crystal's structure and ground state.", "In a crystal of molecules, the gap in r²SCAN+rVV10 was typically 35 to 45% narrower than by G₀W₀ in our tests."], "values": {"mean_charges_e": {"C": 0.09, "H": 0.07, "O": -1.18, "N": -0.77}, "charges_of_unlike_sites_e": {"C1": -0.03, "C2": -0.05, "C3": -0.05, "C4": -0.02, "C5": -0.01, "C6": -0.04, "C7": -0.02, "C8": -0.05, "C9": 0.32, "C10": -0.03, "C11": 0.37, "C12": -0.03, "C13": -0.03, "C14": 1.02, "C15": 0.49, "C16": -0.02, "C17": 0.0, "C18": -0.03, "C19": -0.04, "C20": -0.04, "H1": 0.05, "H2": 0.06, "H3": 0.07, "H4": 0.07, "H5": 0.05, "H6": 0.07, "H7": 0.1, "H8": 0.06, "H9": 0.08, "H10": 0.05, "H11": 0.05, "H12": 0.09, "H13": 0.09, "H14": 0.12, "N1": -0.87, "N2": -0.67}, "mean_basin_volumes_Å3": {"C": 10.8, "H": 6.7, "O": 18.0, "N": 12.4}}, "structure": {"cell": {"a": 8.347, "b": 9.529, "c": 10.399, "alpha": 112.67, "beta": 102.96, "gamma": 97.04}, "sites": [["C", "2i", -0.003, 0.2416, 0.0134], ["C", "2i", 0.0565, 0.2109, 0.1338], ["C", "2i", 0.079, 0.21, 0.9069], ["C", "2i", 0.1164, 0.6777, 0.4032], ["C", "2i", 0.1376, 0.8356, 0.4906], ["C", "2i", 0.2008, 0.6302, 0.2981], ["C", "2i", 0.198, 0.1479, 0.1477], ["C", "2i", 0.2207, 0.1459, 0.9198], ["C", "2i", 0.2451, 0.945, 0.472], ["C", "2i", 0.279, 0.1141, 0.0404], ["C", "2i", 0.2787, 0.18, 0.7042], ["C", "2i", 0.3044, 0.7415, 0.2786], ["C", "2i", 0.2986, 0.34, 0.7365], ["C", "2i", 0.305, 0.104, 0.8045], ["C", "2i", 0.304, 0.3479, 0.6031], ["C", "2i", 0.3207, 0.4789, 0.8618], ["C", "2i", 0.327, 0.8995, 0.3649], ["C", "2i", 0.3275, 0.4911, 0.5922], ["C", "2i", 0.3448, 0.618, 0.8492], ["C", "2i", 0.3474, 0.6246, 0.7156], ["H", "2i", -0.0077, 0.2366, 0.2174], ["H", "2i", 0.0323, 0.5915, 0.4165], ["H", "2i", 0.0319, 0.2327, 0.8127], ["H", "2i", 0.0698, 0.873, 0.5709], ["H", "2i", 0.1129, 0.7095, 0.9973], ["H", "2i", 0.1846, 0.507, 0.2308], ["H", "2i", 0.2442, 0.1265, 0.2428], ["H", "2i", 0.3189, 0.4759, 0.9646], ["H", "2i", 0.3314, 0.4945, 0.4899], ["H", "2i", 0.3698, 0.7055, 0.1965], ["H", "2i", 0.3636, 0.7272, 0.9439], ["H", "2i", 0.367, 0.7377, 0.7126], ["H", "2i", 0.3884, 0.0639, 0.0497], ["H", "2i", 0.409, 0.9864, 0.3511], ["O", "2i", 0.3977, 0.0116, 0.7923], ["N", "2i", 0.272, 0.1076, 0.5604], ["N", "2i", 0.2839, 0.2048, 0.4966]], "relaxed_in": "r²SCAN+rVV10", "starting_structure": "a measured one from the Crystallography Open Database"}, "ground_state": {"method": "r²SCAN+rVV10", "program": "our DFT code", "energy_above_hull_meV_per_atom": 224, "magnetic_order": "none"}, "notes_on_the_results": {"notes": ["The basins leave out 3% of the cell, where the density is under 0.001 electrons per bohr³.", "The remaining notes are on the crystal's structure and ground state.", "Its volume ends 7% smaller than in the measured structure from which it began. The calculation leaves out thermal and zero-point expansion."]}, "run_times": {"this_property": ["Our DFT code, r²SCAN+rVV10 single point with Bader charges (74 atoms, 64 k-points): 84 s on 16 vCPUs (Intel Xeon)."]}}